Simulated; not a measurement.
{"formula": "HgIn2Te4", "space_group": "I-42m", "property": "cell", "units": {"volume": "Å³ per atom", "a": "Å", "c": "Å"}, "notes": ["A calculated cell leaves out zero-point and thermal expansion, unless its method names them.", "Two orderings of Hg and In have been reported. This is the one in I-42m, and the one in I-4 is calculated apart.", "A method without structure_from relaxed the crystal itself. Its time sums all of its runs on this crystal, with any search of magnetic orders. A method with structure_from starts from that ground state, whose runs its time leaves out, and so does one with relaxed_again_from, which then relaxes the crystal by its own method. Runs on elements and free atoms, which many crystals share, are mostly left out too. Machines differ, so like runs' times can differ severalfold. K-points are counted before symmetry."], "calculated": {"the local density approximation": [{"method": "LDA", "program": "our DFT code", "values": {"volume": 32.99, "a": 6.107, "c": 12.384}, "vCPU_hours": 0.16, "longest_run": "Our DFT code, LDA single point with band energies (7 atoms, 5×5×5 k-mesh, bands at 70 k-points): 33 s on 4 vCPUs (Intel Xeon)"}], "GGAs": [{"method": "AM05", "program": "VASP 6.6.1", "values": {"volume": 35.21, "a": 6.225, "c": 12.72}}, {"method": "BLYP", "program": "our DFT code", "values": {"volume": 40.69, "a": 6.505, "c": 13.463}, "vCPU_hours": 0.16, "longest_run": "Our DFT code, BLYP relaxation (7 atoms, 75 k-points, 10 steps): 50 s on 4 vCPUs (AMD EPYC)"}, {"method": "PBE", "program": "VASP 6.6.1", "values": {"volume": 36.94, "a": 6.319, "c": 12.955}}, {"method": "PBE", "program": "our DFT code", "values": {"volume": 36.94, "a": 6.32, "c": 12.949}, "vCPU_hours": 0.2, "longest_run": "Our DFT code, PBE relaxation (7 atoms, 75 k-points, 7 steps): 48 s on 4 vCPUs (Intel Xeon)"}, {"method": "PBEsol", "program": "our DFT code", "values": {"volume": 34.21, "a": 6.179, "c": 12.544}, "vCPU_hours": 0.19, "longest_run": "Our DFT code, PBEsol relaxation (7 atoms, 75 k-points, 8 steps): 52 s on 4 vCPUs (Intel Xeon)"}, {"method": "PBEsol", "program": "VASP 6.6.1", "values": {"volume": 34.24, "a": 6.194, "c": 12.495}}, {"method": "revPBE", "program": "our DFT code", "values": {"volume": 38.77, "a": 6.405, "c": 13.232}, "vCPU_hours": 0.16, "longest_run": "Our DFT code, revPBE relaxation (7 atoms, 75 k-points, 12 steps): 57 s on 4 vCPUs (AMD EPYC)"}, {"method": "RPBE", "program": "our DFT code", "values": {"volume": 39.5, "a": 6.438, "c": 13.34}, "vCPU_hours": 0.21, "longest_run": "Our DFT code, RPBE relaxation (7 atoms, 75 k-points, 9 steps): 71 s on 4 vCPUs (Intel Xeon)"}, {"method": "PBEsol, at 300 K with vibrations, on the crystal relaxed again in that", "program": "Our DFT code; the learned potential PET-OMAD; the learned potential PET-MAD; the learned potential PET-OMat", "relaxed_again_from": "r²SCAN+rVV10", "calculation": "quasi-harmonic phonons", "notes": ["Learned potentials only chose its wavevectors and screened its stability."], "values": {"volume": 34.53}, "details": {"volume": "and 34.21 without them"}, "vCPU_hours": 39, "longest_run": "Our DFT code, PBEsol single point (28 atoms, 64 k-points): 3.0 min on 16 vCPUs (Intel Xeon)"}], "GGAs with dispersion forces": [{"method": "BEEF-vdW", "program": "VASP 6.6.1", "values": {"volume": 37.9, "a": 6.372, "c": 13.07}}, {"method": "optB86b-vdW", "program": "VASP 6.6.1", "values": {"volume": 35.17, "a": 6.236, "c": 12.661}}, {"method": "optB88-vdW", "program": "VASP 6.6.1", "values": {"volume": 36.03, "a": 6.283, "c": 12.778}}, {"method": "PBE+D3", "program": "our DFT code", "values": {"volume": 34.48, "a": 6.2, "c": 12.558}, "vCPU_hours": 0.19, "longest_run": "Our DFT code, PBE+D3 relaxation (7 atoms, 75 k-points, 8 steps): 55 s on 4 vCPUs (Intel Xeon)"}, {"method": "rev-vdW-DF2", "program": "VASP 6.6.1", "values": {"volume": 35.37, "a": 6.247, "c": 12.688}}, {"method": "revPBE+D3", "program": "our DFT code", "values": {"volume": 33.82, "a": 6.169, "c": 12.441}, "vCPU_hours": 0.19, "longest_run": "Our DFT code, revPBE+D3 single point with band energies (7 atoms, 5×5×5 k-mesh, bands at 61 k-points): 45 s on 4 vCPUs (Intel Xeon)"}, {"method": "rVV10", "program": "VASP 6.6.1", "values": {"volume": 36.62, "a": 6.321, "c": 12.831}}, {"method": "vdW-DF-cx", "program": "VASP 6.6.1", "values": {"volume": 34.46, "a": 6.212, "c": 12.501}}, {"method": "vdW-DF2", "program": "VASP 6.6.1", "values": {"volume": 40.38, "a": 6.514, "c": 13.321}}, {"method": "vdW-DF3-opt2", "program": "VASP 6.6.1", "values": {"volume": 35.07, "a": 6.232, "c": 12.643}}], "meta-GGAs": [{"method": "LAK", "program": "VASP 6.6.1", "values": {"volume": 38.45, "a": 6.401, "c": 13.134}}, {"method": "MS2", "program": "VASP 6.6.1", "values": {"volume": 34.96, "a": 6.229, "c": 12.616}}, {"method": "revTPSS", "program": "VASP 6.6.1", "values": {"volume": 35.34, "a": 6.235, "c": 12.727}}, {"method": "r²SCAN", "program": "our DFT code", "values": {"volume": 36.03, "a": 6.269, "c": 12.834}, "vCPU_hours": 0.3, "longest_run": "Our DFT code, r²SCAN relaxation (7 atoms, 75 k-points, 4 steps): 83 s on 4 vCPUs (Intel Xeon)"}, {"method": "r²SCAN", "program": "VASP 6.6.1", "values": {"volume": 36.01, "a": 6.266, "c": 12.84}}, {"method": "r²SCAN", "program": "ABINIT 10.8.3", "values": {"volume": 36.0, "a": 6.264, "c": 12.846}}, {"method": "r²SCAN+D3", "program": "our DFT code", "values": {"volume": 35.08, "a": 6.221, "c": 12.69}, "vCPU_hours": 0.26, "longest_run": "Our DFT code, r²SCAN+D3 single point (7 atoms, 36 k-points, spin-polarised): 64 s on 4 vCPUs (Intel Xeon)"}, {"method": "r²SCAN+D4", "program": "our DFT code", "values": {"volume": 35.34, "a": 6.234, "c": 12.729}, "vCPU_hours": 0.29, "longest_run": "Our DFT code, r²SCAN+D4 relaxation (7 atoms, 75 k-points, 7 steps): 77 s on 4 vCPUs (Intel Xeon)"}, {"method": "r²SCAN+rVV10", "program": "our DFT code", "values": {"volume": 34.96, "a": 6.217, "c": 12.663}, "vCPU_hours": 0.34, "longest_run": "Our DFT code, r²SCAN+rVV10 relaxation (7 atoms, 75 k-points, 9 steps): 1.8 min on 4 vCPUs (AMD EPYC)"}, {"method": "SCAN", "program": "VASP 6.6.1", "values": {"volume": 35.29, "a": 6.233, "c": 12.718}}, {"method": "r²SCAN+rVV10, at 300 K with vibrations", "program": "Our DFT code; the learned potential PET-OMAD; the learned potential PET-MAD; the learned potential PET-OMat", "structure_from": "r²SCAN+rVV10", "calculation": "quasi-harmonic phonons", "notes": ["Learned potentials only chose its wavevectors and screened its stability."], "values": {"volume": 35.26}, "details": {"volume": "and 34.96 without them"}, "vCPU_hours": 118, "longest_run": "Our DFT code, r²SCAN+rVV10 single point (28 atoms, 72 k-points): 8.2 min on 16 vCPUs (Intel Xeon)"}], "hybrid functionals": [{"method": "B3LYP", "program": "our DFT code", "values": {"volume": 38.78, "a": 6.407, "c": 13.224}, "vCPU_hours": 1.4, "longest_run": "Our DFT code, B3LYP relaxation (7 atoms, 32 k-points, 6 steps): 2.2 min on 16 vCPUs (AMD EPYC)"}, {"method": "HSE06", "program": "our DFT code", "values": {"volume": 35.96, "a": 6.262, "c": 12.838}, "vCPU_hours": 1.3, "longest_run": "Our DFT code, HSE06 relaxation (7 atoms, 32 k-points, 4 steps): 2.7 min on 16 vCPUs (Intel Xeon)"}, {"method": "HSE06", "program": "VASP 6.6.1", "values": {"volume": 35.85, "a": 6.253, "c": 12.837}}, {"method": "HSE06+D3", "program": "our DFT code", "values": {"volume": 33.18, "a": 6.116, "c": 12.419}, "vCPU_hours": 2.0, "longest_run": "Our DFT code, HSE06+D3 relaxation (7 atoms, 32 k-points, 5 steps): 4.7 min on 16 vCPUs (Intel Xeon)"}, {"method": "HSEsol", "program": "our DFT code", "values": {"volume": 34.22, "a": 6.17, "c": 12.587}, "vCPU_hours": 1.3, "longest_run": "Our DFT code, HSEsol relaxation (7 atoms, 32 k-points, 6 steps): 3.0 min on 16 vCPUs (Intel Xeon)"}, {"method": "PBE0", "program": "our DFT code", "values": {"volume": 35.84, "a": 6.255, "c": 12.824}, "vCPU_hours": 1.0, "longest_run": "Our DFT code, PBE0 relaxation (7 atoms, 32 k-points, 4 steps): 94 s on 16 vCPUs (AMD EPYC)"}, {"method": "r²SCAN0", "program": "our DFT code", "values": {"volume": 35.48, "a": 6.235, "c": 12.778}, "vCPU_hours": 1.4, "longest_run": "Our DFT code, r²SCAN0 relaxation (7 atoms, 32 k-points, 5 steps): 2.5 min on 16 vCPUs (AMD EPYC)"}, {"method": "r²SCANh", "program": "our DFT code", "values": {"volume": 35.76, "a": 6.252, "c": 12.809}, "vCPU_hours": 0.96, "longest_run": "Our DFT code, r²SCANh relaxation (7 atoms, 32 k-points, 4 steps): 89 s on 16 vCPUs (AMD EPYC)"}], "quantum Monte Carlo and coupled clusters": [{"method": "AFQMC", "program": "Our DFT code; VASP 6.6.1", "structure_from": "r²SCAN+rVV10", "calculation": "AFQMC on the volume", "qualified_as": {"volume": "in a supercell of 7 atoms, carried to the infinite crystal by the RPA"}, "uncertainty_of_the_calculation": {"volume": 0.41}, "notes": ["Our DFT code calculated the energy by auxiliary-field quantum Monte Carlo (AFQMC) at 31.63, 34.96 and 38.63 Å³ per atom, in a supercell of 7 atoms at one k-point, with a basis made from PBEsol's orbitals. VASP carried it to the infinite crystal by the random-phase approximation (RPA) on Hartree–Fock orbitals. The cell's shape changes as it does under a slight pressure in r²SCAN+rVV10. At each volume, r²SCAN+rVV10 relaxed the atoms."], "values": {"volume": 34.66}}]}, "without_a_value": [{"methods": ["r²SCAN-L in VASP"], "why": "Our set-up doesn't run it."}, {"methods": ["OFR2 in VASP"], "why": "Our set-up doesn't run it."}], "notes_on_the_results": {"notes": ["The starting structure is a guess, made by ordering Hg and In as in a defect stannite, in the cell of an entry of the Crystallography Open Database, with 7 atoms in the primitive cell."]}}